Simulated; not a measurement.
{"formula": "Np3O8", "space_group": "Cmmm", "property": "relaxed structure and formation energy", "method": {"name": "r²SCAN", "program": "dft", "known_error": "On compounds of Pa to Cm in our tests, with or without rVV10, it missed over 50 measured formation enthalpies by 0.07 to 0.08 eV per atom and 147 volumes by 2.2% on average."}, "notes": ["A learned potential took the relaxation's first steps, and DFT finished it. No distortion of lower symmetry was looked for, except any that an order of spins or orbitals brings, so the crystal may be unstable against one.", "In our tests the cohesive energies of Th to Cm missed by up to 1 eV per atom.", "A label such as Np1 counts that element's sites, in the structure's order.", "The formation energy is relative to α-Np and O₂ molecules.", "A partly filled 5f shell has several states in r²SCAN, and a calculation can end in one that is up to 0.1 eV per atom above the lowest, with another gap and another ranking of the magnetic orders.", "The moments on neptunium are the spins alone, without the orbital moment, which opposes the spin and is usually as large or larger. The real moments on neptunium, and their order, may be quite different, or they may vanish.", "Neptunium has no stable isotope, so this crystal is radioactive.", "Its gap is called direct or indirect in the zone of the magnetic cell, which is twice as large as the crystal's primitive cell and folds its bands. r²SCAN puts the filled 5f levels of neptunium too high and the empty ones too low, so the real gap may be much wider than r²SCAN's, as it was by 1.5 to 2 eV in our tests of three dioxides.", "r²SCAN can choose the wrong magnetic order, or give one to a crystal that really has none."], "caution": "Some of these results are doubtful; see the notes after them.", "structure": {"cell": {"a": 7.14, "b": 11.271, "c": 4.108}, "sites": [["Np", "2a", 0, 0, 0], ["Np", "4i", 0, 0.3166, 0], ["O", "2b", 0.5, 0, 0], ["O", "2d", 0, 0, 0.5], ["O", "4j", 0, 0.3146, 0.5], ["O", "8p", 0.1801, 0.1434, 0]], "relaxed_in": "r²SCAN", "before_relaxation": {"source": "a calculated one, made by putting other elements into a structure from the Materials Project or the Crystallography Open Database and relaxing it with the learned potential PET-OMat", "space_group": "Cmmm", "cell": {"a": 7.049, "b": 11.396, "c": 4.119}, "sites": [["Np", "2a", 0, 0, 0], ["Np", "4i", 0, 0.3178, 0], ["O", "2b", 0.5, 0, 0], ["O", "2d", 0, 0, 0.5], ["O", "4j", 0, 0.316, 0.5], ["O", "8p", 0.1831, 0.1444, 0]]}}, "values": {"formation_energy_eV_per_atom": -3.154, "cohesive_energy_eV_per_atom": 6.41, "band_gap_eV": 0.88, "gap_is_direct": false, "least_direct_gap_eV": 0.9, "density_g_per_cm3": 8.43, "volume_Å3_per_atom": 15.03, "magnetic_order": "antiferromagnetic", "kind_of_order_is_decided_in_this_method": true, "net_moment_μB_per_formula_unit": 0.0, "dimensions_of_bonding": 3, "is_polar": false, "nearest_neighbours_Å": {"Np–O": 2.05}, "neighbours": {"Np1": "6 O (2 at 2.05 and 4 at 2.07 Å) [NpO₆ octahedron, angles 77 to 103°]", "Np2": "7 O (3 at 2.05 to 2.07 and 4 at 2.33 to 2.34 Å) [NpO₇ pentagonal bipyramid]", "O1": "2 Np at 2.07 Å (180° apart)", "O2": "2 Np at 2.05 Å (180° apart)", "O3": "2 Np at 2.05 Å (179° apart)", "O4": "3 Np (1 at 2.07, 1 at 2.33 and 1 at 2.34 Å)"}, "shortest_distances_of_other_pairs_Å": {"Np–Np": 3.57}}, "notes_on_the_results": {"notes": ["Through its 6 O, Np1 shares edges with 2 Np, and corners with 6 Np (Np–O–Np 140 to 180°). Through its 7 O, Np2 shares edges with 3 Np, and corners with 5 Np.", "No energy above the hull was calculated in this method.", "An order of the f orbitals shifts atoms by up to 0.03 Å, which is averaged out in the structure that is given.", "The f electrons can settle in several states here, and a plain start needn't reach the lowest. So after a first relaxation and search of the magnetic orders, the DFT code searched for it, on coarse settings and with no symmetry imposed. The r²SCAN structure and order were then found again, starting from that search's orbitals, which may have less symmetry than the structure that is given. A lower state may still exist, as in a larger cell. Each search of the orbitals was also tried with a negligible U, of 10⁻⁶ eV, which can change where it ends. The crystal isn't compared with competing phases, since their orbitals weren't searched in that way. The ground state wasn't run with spin–orbit coupling, since such a run can't be started from chosen orbitals here."]}, "run_times": {"relaxation_and_ground_state": ["r²SCAN single point, 38 runs: from 19 s (11 atoms, 120 k-points, light settings) to 5.4 min (22 atoms, 60 k-points, spin-polarised) on 4 vCPUs, summing to 64 min.", "r²SCAN single point, 16 runs (spin-polarised): from 11 s (22 atoms, 4×4×4 k-mesh, light settings) to 3.4 min (11 atoms, 540 k-points) on 16 vCPUs (AMD EPYC), summing to 15 min.", "r²SCAN single point, 2 runs (22 atoms, 64 k-points, spin-polarised, light settings): 11 s each on one H100 GPU.", "r²SCAN single point (11 atoms, 120 k-points, spin-polarised): 2.1 min on 8 vCPUs (Intel Xeon).", "r²SCAN relaxation, 2 runs (11 atoms, spin-polarised): 96 s (240 k-points, 9 steps) and 4.3 min (224 k-points, 6 steps) on 16 vCPUs (AMD EPYC).", "r²SCAN relaxation, 6 runs (spin-polarised): from 2.0 min (11 atoms, 224 k-points, 6 steps) to 12 min (22 atoms, 128 k-points, 4 steps) on 4 vCPUs, summing to 34 min.", "r²SCAN search for the lowest filling of the orbitals, 2 runs (11 atoms, 16 k-points, spin-polarised, light settings): 39 to 53 s each on 8 vCPUs (Intel Xeon).", "r²SCAN search for the lowest filling of the orbitals, 4 runs (spin-polarised, light settings): from 27 s (11 atoms, 16 k-points) to 2.4 min (22 atoms, 8 k-points) on 4 vCPUs (Intel Xeon), summing to 4.7 min.", "r²SCAN single point with band energies, 2 runs (22 atoms, 128 k-points, spin-polarised): 10 min (bands at 15 k-points) and 13 min (bands at 92 k-points) on 4 vCPUs (Intel Xeon).", "Together these used 14 vCPU-hours and 22 s of an H100."]}}